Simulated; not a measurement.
{"formula": "SbOF", "space_group": "Pnma", "property": "lattice thermal conductivity", "of": {"temperature_K": 300}, "method": {"name": "harmonic phonons by finite displacements in r²SCAN+rVV10", "program": "Our DFT code for the forces and phonopy 4.13 for the interpolation, with our own scripts for the force constants and sums", "known_error": "In our tests of r²SCAN, 11 of 136 crystals with a measured structure had an imaginary mode, and in 7 crystals whose lowest mode was at 20i to 73i cm⁻¹, VASP's lay within 9 cm⁻¹ of it."}, "notes": ["The values leave out spin–orbit coupling.", "The remaining notes are on the crystal's structure and ground state.", "A crystal with this formula and space group has been made, but this one began from another, predicted structure, and needn't have the same arrangement of atoms.", "The gap in r²SCAN+rVV10 is typically 20 to 30% too narrow, by our tests."], "structure": {"cell": {"a": 12.062, "b": 3.518, "c": 4.068}, "sites": [["Sb", "4c", 0.1474, 0.25, 0.2116], ["O", "4c", 0.251, 0.25, 0.595], ["F", "4c", 0.4125, 0.25, 1.0154]], "relaxed_in": "r²SCAN+rVV10", "starting_structure": "a calculated one from the Materials Project"}, "values": {"conductivity_W_per_m_K": null}, "ground_state": {"method": "r²SCAN+rVV10", "program": "our DFT code", "energy_above_hull_meV_per_atom": 57, "magnetic_order": "none"}, "notes_on_the_results": {"notes": ["No conductivity was calculated, since the Boltzmann equation needs every phonon to be real.", "There are imaginary modes at 8 of the 8 wavevectors that were calculated. The lowest calculated mode is 92i cm⁻¹ at Γ. It has 63% of its kinetic energy on F, 21% on Sb and 16% on O, and moves the atoms mostly along b. F moves furthest. So the crystal would distort at 0 K, unless zero-point motion prevents it. Heat can make such a structure stable, which harmonic phonons can't show.", "The remaining notes are on the crystal's structure and ground state.", "The crystal lies 57 meV per atom above another structure of this formula, a measured one (COD 1528321) in space group Pnma too, whose strongest bonds, judged by their lengths, form chains."]}, "run_times": {"this_property": ["Our DFT code, r²SCAN+rVV10 single point, 13 runs (12 atoms, 96 k-points): 15 to 28 s each on 4 vCPUs (Intel Xeon), summing to 4.3 min.", "Our DFT code, r²SCAN+rVV10 single point, 38 runs (24 atoms, 48 k-points): 6 to 24 s each on 16 vCPUs, summing to 8.0 min.", "Our DFT code, r²SCAN DFPT permittivity and Born charges with their ground state (12 atoms, 48 k-points, further k-points of its own for the field's response): 6 s on 16 vCPUs (AMD EPYC).", "phonopy, phonon spectrum and thermal properties from given force constants (12 atoms): 5 s on 4 vCPUs (Intel Xeon).", "phonopy, phonon density of states from given force constants (12 atoms): 2 s on 4 vCPUs (Intel Xeon).", "Together these used 2.5 vCPU-hours."]}}